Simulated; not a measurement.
{"formula": "VGe2", "space_group": "P6_222", "property": "vacancy", "of": {"defect": "V vacancy", "charge": 0}, "method": {"name": "r²SCAN supercell, relaxed in a fixed cell", "program": "dft", "known_error": "In 25 pure metals the vacancy's energy was 0.3 eV from the measured one on average and up to 1.1 eV off; no alloy or metallic compound was checked, and of magnetic compounds only two oxides, whose O vacancies were 0.3 and 0.9 eV too high."}, "notes": ["Those differ slightly, which adds to the error of any difference between the runs, and can by itself fail a check."], "caution": "The crystal's structure or ground state is in some doubt; see the notes after the results.", "values": {"formation_energy_with_its_atom_put_in_its_element_eV": null, "element_as": null, "change_of_net_moment_muB": null}, "structure": {"cell": {"a": 4.775, "c": 6.582}, "sites": [["V", "3c", 0.5, 0, 0], ["Ge", "6i", 0.1662, 0.3324, 0]], "relaxed_in": "r²SCAN", "starting_structure": "a calculated one from the Materials Project"}, "ground_state": {"method": "r²SCAN", "program": "dft", "energy_above_hull_meV_per_atom": 95, "magnetic_order": "ferromagnetic"}, "notes_on_the_results": {"notes": ["Its energy isn't settled. It changes the moments of atoms over 5.4 Å away by up to 0.7 μB, so the supercell has left the crystal's magnetic state. In a supercell of 72 atoms that repeats every 9.6 Å, the calculation gave 2.13 eV for the vacancy, against bcc V (space group Im-3m). The cell's net moment changed by −4.03 μB. A lone vacancy's energy in this crystal may be very different, so nothing here counts as a value. A learned potential (PET-OMat) gave DFT its first guess.", "The remaining notes are on the crystal's structure and ground state.", "Learned potentials relaxed some other structures of this formula and put them higher, and DFT didn't calculate them, so one may still be lower.", "DFT often gives a metal weak moments that the real one lacks, so this one's may not be real."]}, "run_times": {"this_property": ["The learned potential PET-OMat, relaxations of a supercell with a vacancy (71 atoms, 1 defect position): 33 s on 16 vCPUs (AMD EPYC).", "r²SCAN relaxation in a fixed cell (71 atoms, 18 k-points, spin-polarised, 3 steps): 42 min on 16 vCPUs (AMD EPYC).", "r²SCAN single point, 2 runs (spin-polarised): 17 s (9 atoms, 1,440 k-points) and 3.8 min (71 atoms, 18 k-points) on 16 vCPUs (AMD EPYC).", "r²SCAN single point (9 atoms, 144 k-points, spin-polarised): 11 s on 4 vCPUs (AMD EPYC).", "r²SCAN single point (71 atoms, 180 k-points, spin-polarised): 18 min on 32 vCPUs (AMD EPYC).", "r²SCAN relaxation in a fixed cell (72 atoms, 18 k-points, spin-polarised, 4 steps): 3.1 min on 16 vCPUs (AMD EPYC).", "Together these used 23 vCPU-hours.", "Its runs, timed or not, include those on the perfect crystal, but not any shared ones behind its element's energy."]}}